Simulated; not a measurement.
{"formula": "WFe4Pt", "space_group": "F-43m", "property": "surface energy and work function", "of": {"face": "(1 1 0)", "terminations": ["half a plane of Fe, with WFe2Pt at 1.19 Å beneath it as cut", "half a plane of Fe, with WFe2Pt at 1.19 Å beneath it as cut"]}, "method": {"name": "r²SCAN on a slab", "program": "dft", "known_error": "In our r²SCAN tests on four faces of Fe and Ni, work functions were 0.25 to 1.0 eV too low, and Fe's mean surface energy matched measurement; other magnets' are untested."}, "notes": ["The slab was started in the crystal's magnetic order, and no other was tried at the face.", "The surface stress is rough: in our test on one face of a metal, it went from 0.8 to 1.9 N/m with the mesh and the thickness.", "The moments are sizes, for each element's outermost atoms, however deep those lie. Each is within a sphere whose radius is about 0.4 of its atom's shortest bond, so a change in that bond at the face changes the value by that alone.", "The cut leaves half of one plane on each side, and a face that ends in a whole plane can have very different values.", "The cut breaks 21.9 Fe–Pt (2.79 Å), 21.9 W–Fe (2.79 Å), 18.8 Fe–Fe (2.36 to 2.39 Å) and 6.3 W–Pt (2.91 Å) bonds per nm², for the two new faces together.", "The slab's two sides end in the same planes, but their atoms may lie differently, so its energy and stress are their means, and any pair of numbers has one for each.", "The slab is bare and stoichiometric. A learned potential (PET-OMat) chose its cut and starting positions, from which r²SCAN relaxed it, with its middle held. A reconstruction may have been missed, and no other thickness was tried.", "The values leave out spin–orbit coupling.", "The remaining notes are on the crystal's structure and ground state.", "r²SCAN puts the magnetic metals Cr, Fe and Co too low in energy beside many of their compounds, so one that has been made can seem unstable, most of all where that element is among its competing phases.", "The magnetic orders were compared without spin–orbit coupling, which is strong on W, and can change which is lowest.", "r²SCAN can give a metal moments that are too large, or that the real one lacks, and can choose the wrong order."], "values": {"mean_surface_energy_J_per_m2": 2.53, "work_function_eV": [4.23, 4.24], "mean_tensile_surface_stress_averaged_over_directions_N_per_m": 2.5, "outer_atoms_move_out_from_slab_middle_A": [{"Fe": -0.06}, {"Fe": -0.03}], "moment_within_spheres_of_topmost_atoms_μB": [{"Fe": 3.1, "W": 0.86}, {"Fe": 3.1, "W": 0.92}], "their_moment_within_spheres_in_the_crystal_μB": [{"Fe": 2.54, "W": 1.02}, {"Fe": 2.54, "W": 1.02}]}, "structure": {"cell": {"a": 6.724}, "sites": [["W", "4a", 0, 0, 0], ["Fe", "16e", 0.6258, 0.6258, 0.6258], ["Pt", "4c", 0.25, 0.25, 0.25]], "relaxed_in": "r²SCAN", "starting_structure": "a calculated one from the Alexandria database", "slab": {"atoms": 60, "thickness_A": 11.9, "surface_cell": {"a": 4.75, "b": 13.45, "gamma": 90.0}}}, "ground_state": {"method": "r²SCAN", "program": "dft", "energy_above_hull_meV_per_atom": 148, "magnetic_order": "ferrimagnetic"}, "notes_on_the_results": {"notes": ["Another cut of this face gives 2.52 J/m², as the mean of its two sides.", "Another cut of this face gives 2.54 J/m²."]}, "run_times": {"this_property": ["The learned potential PET-OMat, first guess at the structure, which DFT may not use (6 atoms): 10 s on 4 vCPUs (AMD EPYC).", "The learned potential PET-OMat, screening and relaxations of candidate slabs, 3 runs (at most 96 atoms): from 48 s (1 face) to 1.9 min (7 faces) on 16 vCPUs, summing to 3.7 min.", "r²SCAN relaxation in a fixed cell, 7 runs (spin-polarised, cell with vacuum): from 47 s (18 atoms, 64 k-points, 5 steps) to 6.8 min (48 atoms, 32 k-points, 6 steps) on 16 vCPUs, summing to 21 min.", "r²SCAN single point, 11 runs (spin-polarised): from 20 s (18 atoms, 144 k-points, cell with vacuum) to 11 min (60 atoms, 54 k-points, cell with vacuum) on 16 vCPUs, summing to 45 min.", "r²SCAN single point, 3 runs (6 atoms, spin-polarised): from 4.6 min (2,448 k-points) to 8.4 min (3,024 k-points) on 4 vCPUs (Intel Xeon), summing to 18 min.", "Together these used 20 vCPU-hours.", "These runs were for 7 cuts of its faces together."]}}